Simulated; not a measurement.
{"formula": "Mg2ZnWN4", "space_group": "I-42m", "property": "orbital make-up of the electronic states", "method": {"name": "r²SCAN, with Löwdin's projections of the states", "program": "our DFT code", "known_error": "In our tests on 61 crystals, our DFT code and VASP agreed within 0.05 eV on a centre and 1 point on a share nine times in ten, but another choice of orbitals often changes a share by 10 to 60% of itself, and typically moves a centre by 0.1 eV, or by 0.3 for an early metal's d and 0.7 for a metal's p."}, "notes": ["Our DFT code projects the states on free atoms' orbitals, made orthogonal by Löwdin's method, and our own script averages over energy, so counts and shares are approximate.", "A shell's centre is the mean energy of the middle 80% of its filled states, over all its element's atoms, and its marks are the means around their 10% and 90% points. Its count includes its share of the bonds, so a formally empty shell has one too.", "What a shell has below the lowest energy that is counted, as in the 2s bands of N, O and F, is left out, so its count can be short.", "In our tests against measurement (in arXiv:1505.05245 and arXiv:2007.11150), r²SCAN put the d states of Zn and Cd 1.6 to 3.2 eV too high.", "Energies are from the valence-band top, and states are counted down to −12 eV, or −17 for Zn 3d. A shell may have gaps between its marks, so its centre is a mean and needn't be a level. Weight in a distant band can pull a mark far out, and the centre too.", "The shares of the highest filled and the lowest empty state are means over any states that are degenerate with them. Those within 0.3 eV can differ, since a flatter band nearby can outweigh that state.", "These states are calculated without spin–orbit coupling, which would split W 5d.", "The remaining notes are on the crystal's structure and ground state.", "The gap in r²SCAN is typically 20 to 30% too narrow, by our tests."], "caution": "Some of these results are doubtful; see the notes after them.", "values": {"filled_shells": {"Zn 3d": {"electrons_per_atom": 10.0, "centre_eV": -5.36, "lower_mark_eV": -5.6, "upper_mark_eV": -3.7}, "W 5d": {"electrons_per_atom": 3.5, "centre_eV": -3.46, "lower_mark_eV": -5.1, "upper_mark_eV": -2.1}, "N 2p": {"electrons_per_atom": 4.6, "centre_eV": -2.19, "lower_mark_eV": -4.7, "upper_mark_eV": -0.4}}, "shares_within_0.3_eV_of_the_valence_band_top_percent": {"N 2p": 91, "Zn 3d": 5, "W 5d": 1, "the rest": 4}, "shares_within_0.3_eV_of_the_conduction_band_bottom_percent": {"W 5d": 48, "N 2p": 6, "the rest": 46}, "shares_of_the_highest_filled_state_percent": {"N 2p": 90, "Zn 3d": 7, "the rest": 3}, "shares_of_the_lowest_empty_state_percent": {"W 5d": 51, "N 2p": 3, "the rest": 46}}, "structure": {"cell": {"a": 4.647, "c": 9.357}, "sites": [["Mg", "4d", 0, 0.5, 0.25], ["Zn", "2a", 0, 0, 0], ["W", "2b", 0, 0, 0.5], ["N", "8i", 0.2319, 0.2319, 0.3842]], "relaxed_in": "r²SCAN", "starting_structure": "a calculated one from the Alexandria database"}, "ground_state": {"method": "r²SCAN", "program": "our DFT code", "energy_above_hull_meV_per_atom": 32, "magnetic_order": "none"}, "notes_on_the_results": {"notes": ["The rest of the states lies in shells that aren't named, such as most elements' outer s, or in no orbital, as between the atoms. At the conduction-band bottom it is so large that the named shells are a poor description. Most metals' empty p shells aren't projected on, so their neighbours' counts and shares take in part of that weight."]}, "run_times": {"this_property": ["Our DFT code, r²SCAN single point with density of states (8 atoms, 6×6×6 k-mesh, 13×13×13 k-mesh for the density of states): 12 s on 16 vCPUs (AMD EPYC)."]}}